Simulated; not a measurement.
{"formula": "V2Mn4Al3", "space_group": "P-3m1", "property": "magnetic ground state among collinear orders", "method": {"name": "r²SCAN", "program": "dft", "known_error": "On metals of V to Ni other than oxides and halides in our tests, it told rightly whether a magnet has a net moment or is an antiferromagnet in 82 of 96, made strong magnets' net moments 14% too large on average, and gave moments to 13 of 22 that have no magnetic order. Its competing phases and elements may have used any of our builds. Put on one zero, their energies agreed within 0.13 meV per atom in nine of ten, but about one magnetic run in fifty ended in another state."}, "notes": ["The moments are spins alone, and a site's is that within a sphere whose radius is about 0.4 of its atom's shortest bond.", "A label such as Mn1 counts that element's sites, in the structure's order.", "Plain r²SCAN's moments in the antiferromagnetic metals that we tested were about right where the measured ones are large, but 1 to 2 μB too high where those are about 2 μB or less. Plain r²SCAN also gives moments, small or large, to many metals that have no magnetic order.", "r²SCAN's large moments on Mn made several metals' volumes over 5% too large in our tests."], "caution": "Some of these results are doubtful; see the notes after them.", "values": {"magnetic_order": "antiferromagnetic", "kind_of_order_is_decided_in_this_method": true, "net_moment_μB_per_formula_unit": 0.0, "site_moments_μB": {"V": [1.93, -1.93], "Mn1": [3.26, -3.26], "Mn2": [3.28, -3.28], "Al1": [0.03, -0.03]}, "list_of_orders": [{"order": "the ground state's order (spins opposed in all of the Mn2–V pairs at 2.61 Å, all of the Mn1–V pairs at 2.62 Å and all of the Mn1–Mn1 pairs at 2.70 Å)", "energy_meV_per_magnetic_atom": -73}, {"order": "Mn opposed to V (spins opposed in all of the Mn2–V pairs at 2.61 Å, all of the Mn1–V pairs at 2.62 Å and none of the Mn1–Mn1 pairs at 2.70 Å)", "energy_meV_per_magnetic_atom": 0}, {"order": "spins opposed in 3/4 of the Mn2–V pairs at 2.61 Å, all of the Mn1–V pairs at 2.62 Å and all of the Mn1–Mn1 pairs at 2.70 Å", "energy_meV_per_magnetic_atom": 55}]}, "structure": {"cell": {"a": 4.28, "c": 7.915}, "sites": [["V", "2d", "1/3", "2/3", 0.2193], ["Mn", "2c", 0, 0, 0.3337], ["Mn", "2d", "1/3", "2/3", 0.8914], ["Al", "1a", 0, 0, 0], ["Al", "2d", "1/3", "2/3", 0.5671]], "relaxed_in": "r²SCAN", "starting_structure": "a calculated one from the Alexandria database"}, "ground_state": {"method": "r²SCAN", "program": "dft", "energy_above_hull_meV_per_atom": 15}, "notes_on_the_results": {"notes": ["By their coarse meshes of k-points, the list's energies can be several meV off.", "Spins are opposed in all of the Mn2–V pairs at 2.60 Å and in all at 2.62 Å.", "This is the lowest state found from 42 collinear starts. The list's distances and energies, per V or Mn atom, are from rougher runs with fewer k-points, on the structure relaxed from parallel spins. With the two compared states relaxed and with the full k-points, this state lies 75 meV per V or Mn atom below the state that parallel spins led to. Some spins of a parallel start turned over by themselves, so there is no relaxed parallel state to compare with. The list leaves out further states, from +88 up."]}}